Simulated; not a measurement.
{"formula": "Ge(SeO3)2", "space_group": "P2_1/c", "property": "Seebeck coefficient against doping and temperature", "of": {"carriers": "holes"}, "method": {"name": "Boltzmann equation at a constant relaxation time, on HSE06's bands with spin–orbit coupling", "program": "The DFT code and BoltzTraP2 26.3.1", "known_error": "In our only tests with gaps over 1 eV in r²SCAN, on three oxides and TiCoSb, whose gaps reach 2.2 eV, it fell short of all 14 measured coefficients, typically by a third. Our tests had bands that were fitted to HSE06's levels at fewer k-points."}, "notes": ["Each mass is that of one parabolic band with as many holes and the same conductivity or Seebeck coefficient.", "The values without an axis are for grains of all orientations side by side. In so low a symmetry the axes are the conductivity's principal ones, which are found anew at each doping and temperature.", "While one sign of carrier conducts, the coefficient depends on how the relaxation time changes with energy, and not on its length. The second set of values has scattering in proportion to the density of states, which in doped crystals missed measurements by more, nearly always falling short, and sometimes had the wrong sign.", "Doping only moves the Fermi level in the static crystal's bands, which is crude at 10²¹ per cm³. Phonon drag and polarons are left out, and whether the crystal can be so doped or so heated isn't calculated.", "The remaining notes are on the crystal's structure and ground state.", "The gap in r²SCAN is typically 20 to 30% too narrow, by our tests."], "caution": "Some of these results are doubtful; see the notes after them.", "values": {"net_doping_per_cm3": [1e+18, 1e+19, 1e+20, 1e+21], "seebeck_coefficient_microvolt_per_K": {"300 K": [749, 551, 354, 168], "600 K": [823, 624, 426, 229], "900 K": [856, 658, 459, 261]}, "seebeck_coefficient_with_scattering_by_density_of_states_microvolt_per_K": {"300 K": [686, 488, 291, 106], "600 K": [781, 583, 385, 193], "900 K": [835, 637, 439, 244]}, "seebeck_coefficient_by_axis_microvolt_per_K": {"best conducting": {"300 K": [730, 531, 334, 146], "600 K": [831, 633, 434, 236], "900 K": [854, 655, 457, 257]}, "second": {"300 K": [764, 566, 369, 185], "600 K": [800, 601, 403, 206], "900 K": [834, 636, 437, 239]}, "third": {"300 K": [776, 577, 380, 191], "600 K": [860, 661, 463, 268], "900 K": [904, 706, 508, 311]}}, "conductivity_over_relaxation_time_1e18_per_ohm_m_s": {"300 K": [0.0052, 0.052, 0.51, 4.4], "600 K": [0.0031, 0.031, 0.31, 2.8], "900 K": [0.0022, 0.022, 0.22, 2.1]}, "conductivity_over_relaxation_time_by_axis_1e18_per_ohm_m_s": {"best conducting": {"300 K": [0.0076, 0.075, 0.74, 6.0], "600 K": [0.0041, 0.041, 0.41, 3.9], "900 K": [0.003, 0.03, 0.3, 2.9]}, "second": {"300 K": [0.0063, 0.062, 0.62, 5.6], "600 K": [0.0038, 0.038, 0.37, 3.3], "900 K": [0.0024, 0.024, 0.24, 2.2]}, "third": {"300 K": [0.0018, 0.018, 0.18, 1.7], "600 K": [0.0014, 0.014, 0.14, 1.3], "900 K": [0.0012, 0.012, 0.12, 1.2]}}, "fermi_level_below_the_valence_band_top_eV": {"300 K": [-0.17, -0.11, -0.05, 0.02], "600 K": [-0.4, -0.28, -0.16, -0.04], "900 K": [-0.65, -0.47, -0.29, -0.1]}, "conductivity_mass_in_electron_masses": {"300 K": [5.4, 5.4, 5.5, 6.4], "600 K": [9.1, 9.1, 9.2, 9.9], "900 K": [13, 13, 13, 13]}, "seebeck_mass_in_electron_masses": {"300 K": [7.2, 7.2, 7.2, 7.2], "600 K": [6.4, 6.4, 6.4, 6.2], "900 K": [5.5, 5.5, 5.5, 5.3]}, "highest_power_factor_over_relaxation_time_1e10_W_per_m_K2_s": {"300 K": 13, "600 K": 15, "900 K": 14}, "doping_at_that_power_factor_per_cm3": {"300 K": 9e+20, "600 K": 1e+21, "900 K": 1e+21}, "seebeck_coefficient_at_that_power_factor_microvolt_per_K": {"300 K": 174, "600 K": 229, "900 K": 261}, "gap_of_these_bands_eV": 5.82}, "structure": {"cell": {"a": 5.067, "b": 6.879, "c": 8.83, "beta": 124.1}, "sites": [["Ge", "2a", 0, 0, 0], ["Se", "4e", 0.3106, 0.1727, 0.7964], ["O", "4e", 0.1951, 0.0891, 0.242], ["O", "4e", 0.2882, 0.7128, 0.5872], ["O", "4e", 0.2839, 0.1604, 0.9828]], "relaxed_in": "r²SCAN", "starting_structure": "a calculated one from the Materials Project"}, "ground_state": {"method": "r²SCAN", "program": "dft", "energy_above_hull_meV_per_atom": 0, "magnetic_order": "none"}, "notes_on_the_results": {"notes": ["The holes are so heavy that they may hop rather than move in bands, which the calculation assumes.", "HSE06's levels were calculated at every k-point. A rough fit to them, from r²SCAN's bands, served only to choose the first of those k-points.", "The bands have a gap of 5.82 eV, against a gap of 4.73 eV in r²SCAN with spin–orbit coupling.", "Within 0.3 eV of their top, the valence bands have maxima at a point near k = (0.04, 0.23, −0.04) (2 valleys), at the zone-boundary point k = (0, 0, 0.5) (one valley, 0.07 eV lower), at the zone-boundary point k = (0.5, 0.5, 0) (one valley, 0.09 eV lower), at the zone-boundary point k = (0.5, 0, 0) (one valley, 0.20 eV lower) and further off at other points. Here k is in the reciprocal axes of the conventional cell. Valleys with a barrier of under 15 meV between them count as one. Where two bands cross, the interpolation can make the crossing look like a valley.", "The sums count the calculated bands' states within 1.2 eV of the band edges, with BoltzTraP2's limit on the Fermi function's argument (fd._FD_XMAX) set to 60. For the second set, our script finds the mean squared velocity at each energy in bins of 0.005 meV, on up to eight randomly shifted k-meshes.", "BoltzTraP2 interpolated the bands from 191 k-points that symmetry leaves distinct, and misses further points near the edges by about 1 meV. As a check, the sums were repeated with those further points in the interpolation, with other random shifts. That changes the given tables of Seebeck coefficients and conductivities by 2% or less, with a coefficient's size taken as at least 86 μV/K and at most 500.", "The highest power factor is sought among the dopings of 10¹⁷ to 10²¹ per cm³ that give the coefficient the carriers' own sign, and leave the Fermi level within 0.5 eV of the gap. At 600 and 900 K it is still rising at one of those limits."]}, "run_times": {"this_property": ["r²SCAN+SOC single point with band energies, 6 runs (18 atoms, 40 k-points): from 14 s (bands at 9 k-points) to 35 s (bands at 67 k-points) on 16 vCPUs (AMD EPYC), summing to 2.8 min.", "Gaussian-process model of a hybrid's correction to the bands, 4 runs: 2 s each on 4 vCPUs (AMD EPYC), summing to 8 s.", "HSE06+SOC single point with band energies, 8 runs (18 atoms, 16 k-points, light settings): from 2.3 min (bands at 12 k-points) to 17 min (bands at 70 k-points) on 16 vCPUs, summing to 62 min.", "BoltzTraP2, band interpolation and Boltzmann transport, 2 runs (18 atoms, 16 bands): 34 s (215 irreducible k-points) and 41 s (191 irreducible k-points) on 4 vCPUs (AMD EPYC).", "BoltzTraP2, band interpolation and search for valleys (18 atoms, 16 bands, 191 irreducible k-points): 4 s on 4 vCPUs (AMD EPYC).", "Together these used 17 vCPU-hours."]}}